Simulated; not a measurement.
{"formula": "Mg4B6O12S", "space_group": "I-43m", "property": "large polarons", "method": {"name": "r²SCAN, by Fröhlich's model and Feynman's solution of it, from the band masses, the Born charges and the vibrations at Γ", "program": "dft", "known_error": "In our tests on six simple semiconductors and halides, the electrons' coupling lay within 20% of the value that follows from measurements in five (listed by Devreese, arXiv:cond-mat/0004497) and was half of it in CuCl (whose measured phonon we took from memory), and holes, edges of d or f bands and compounds of Pb, Bi or Po weren't tested."}, "notes": ["Masses are in electron masses, at the polar phonons' energy from each band edge, and α is the Fröhlich coupling. The model leaves out short-range forces, which can trap a carrier whatever its α.", "The remaining notes are on the crystal's structure and ground state.", "The gap in r²SCAN is typically 20 to 30% too narrow, by our tests."], "caution": "Some of these results are doubtful; see the notes after them.", "values": {"electron_frohlich_coupling": 2.16, "electron_polaron_binding_meV": 185, "electron_polaron_mass_m_e": 0.77, "hole_frohlich_coupling": 4.85, "hole_polaron_binding_meV": 435, "hole_polaron_mass_m_e": 11, "mean_longitudinal_polar_phonon_meV": 83}, "structure": {"cell": {"a": 7.682}, "sites": [["Mg", "8c", 0.1803, 0.1803, 0.1803], ["B", "12d", 0.25, 0.5, 0], ["O", "24g", 0.1451, 0.1451, 0.4303], ["S", "2a", 0, 0, 0]], "relaxed_in": "r²SCAN", "starting_structure": "a guess, made by putting other elements into another crystal's structure, and relaxing or resizing it with learned potentials"}, "ground_state": {"method": "r²SCAN", "program": "dft", "energy_above_hull_meV_per_atom": 0, "magnetic_order": "none"}, "notes_on_the_results": {"notes": ["ε∞ is 2.84 and ε₀ is 7.70, and 1/ε∞ − 1/ε₀, as a mean over directions, is 0.222. The longitudinal polar modes that screen most lie between 23 and 143 meV. One mean stands for them only roughly.", "Electrons, at Γ: the conductivity mass is 0.51, and α uses ⟨√m⟩² = 0.51. Summed over the polar modes, α is 2.16, and with a mean phonon of 83 meV the length √(ħ/2mω) is 9.5 Å. The polaron is bound by 185 meV, and its mass is 0.77.", "Holes, at Γ: the conductivity mass is 3.0, and α uses ⟨√m⟩² = 2.6, over 3 bands. Summed over the polar modes, α is 4.85, and with a mean phonon of 83 meV the length √(ħ/2mω) is 4.2 Å. The polaron is bound by 435 meV, and its mass is 11. The bands' mixing, which is left out, would make the polaron heavier. By direction and band, the masses run from about 0.85 to 5.3 or more, so one mass stands for them only roughly. So heavy a carrier, with so short a length, may really be a small polaron, which this model doesn't describe."]}, "run_times": {"this_property": ["r²SCAN DFPT Γ-point phonons, permittivity and Born charges with their ground state (23 atoms, 4×4×4 k-mesh, further k-points of its own for the field's response): 24 s on 16 vCPUs (AMD EPYC).", "r²SCAN single point with band energies (23 atoms, 4×4×4 k-mesh, bands at 49 k-points): 7 s on 16 vCPUs (AMD EPYC).", "Together these used 8.3 vCPU-minutes."]}}